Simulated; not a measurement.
{"material": "A free film of rock salt (Fm-3m) MgO with (100) faces, 7 layers of cations thick, in a 3×3 cell, at its crystal's own lattice, bare, doped with 1 × (1 Ba for Mg) in the cell", "series": ["A free film of rock salt (Fm-3m) MgO with (100) faces, 7 layers of cations thick, in a 3×3 cell, at its crystal's own lattice, bare, doped with 1 × (a dopant's neutral group) in the cell. What changes is the dopant."], "method": "Plane-wave PAW DFT in VASP 6.6.1, with static nuclei and a 600 eV cutoff, on a neutral periodic film of Mg62BaO63 with 14 Å of vacuum and a dipole correction. It was cut from the crystal's r²SCAN+rVV10 structure (indexed on a cell of 4.187, 4.187 and 4.187 Å at 90.0°, 90.0° and 90.0°), with a face of 8.882 × 8.882 Å at 90.0°. Energies are on a 1×2 k-mesh that is shifted off Γ. Levels are on a 2×2 one with Γ, which can miss a band's edge, and so are HSE06's energies, as differences from r²SCAN+rVV10's. One-shot HSE06 is HSE06's energy and levels on r²SCAN+rVV10's orbitals, without self-consistency. There is no vibrational energy, substrate or electrode. The cell has 63 cation sites, 9 in each layer, so the dopants aren't dilute. At each depth the learned potential PET-MAD, with an electrostatic term of ours, searched their sites and surroundings, from the undoped film's r²SCAN+rVV10 structure. The dopants stay in the named layers of cations, or for an anion beside them, and anything that only balances their charge may lie about a layer further. The middle is only 3 layers under a face's, so it isn't the bulk. r²SCAN+rVV10 relaxed the lowest few, with every atom free and steps from PET-MAD, and the other functionals' values are single points on the lowest that keeps the phase, or failing that the lowest. For the solution energy the undoped film takes up 1 cation of rock-salt BaO and gives off 1 cation of rock-salt MgO. By our own mark, a doped film keeps its phase if the bonds of the half of its cations that lie furthest from the dopants are, as vectors, within 0.16 Å of the undoped film's on average.", "known_errors": ["r²SCAN+rVV10's segregation energies, against 4 estimated from annealed surfaces (Y in ZrO2 and Al2O3, Ca in MgO and Mg in Al2O3): 143% off on average (our mark is 50%), and 3 are too large in size; 4 of 4 have the right sign. This missed our marks. Their trends across dopants, and the solution energies, are unchecked.", "The crystals' ionisation energies in HSE06, one-shot or self-consistent, against 9 from photoemission on oxides and GaN: 7% off on average (our mark is 10%), and 3 are too large in size; the changes between them are 71% off (mark 50%), and 24 of 27 go the right way. This missed our marks.", "A search with twice the effort, from another seed, found a lower form, by over 0.05 eV a cell, in 3 of 35 of the dopants' depths that keep their phase. The largest gain was 1.05 eV a cell, or 70% of their mean solution energy.", "In PBEsol, Quantum ESPRESSO's energies for each area differ from VASP's by 1.1% on average, in 82 of our bare films.", "On average over the 12 of our bare MgO films that had both, one-shot HSE06 differs from self-consistent HSE06 by 0.3% in the energy for each area, +0.18 eV (+3.1%) in the ionisation energy and +0.05 eV (+1.3%) in the gap.", "A dopant's own empty level may be further off. One-shot gaps are wider than self-consistent ones by 10% in TiO2, 32% in CeO2, and within 5% of them in our other compounds that had both.", "A doped film often has several nearly tied forms, and which is lowest can change the vacuum's step by 1 eV, or as much as its whole size."], "thickness_at_the_crystal's_density_nm": 1.47, "segregation_energy_eV_per_Ba": {"about": "The film's energy with the dopants there, over that with them in its middle.", "in the top layer": {"r²SCAN+rVV10": -5.697, "r²SCAN": -5.763, "PBEsol": -5.022, "LDA": -5.087, "one-shot HSE06": -5.518, "methods_agree_on_the_sign": "yes"}, "in the second layer": {"r²SCAN+rVV10": -0.486, "r²SCAN": -0.483, "PBEsol": -0.375, "LDA": -0.39, "one-shot HSE06": -0.407, "methods_agree_on_the_sign": "yes"}}, "about_the_edges": "Against the vacuum beside each face. The film's own edges are its last filled and first empty levels, wherever in the film they lie.", "the_undoped_film's_own_edges_eV": {"r²SCAN+rVV10": {"top": {"ionisation_energy": 5.47, "electron_affinity": 1.21}, "bottom": {"ionisation_energy": 5.47, "electron_affinity": 1.21}, "gap": 4.26}, "one-shot HSE06": {"top": {"ionisation_energy": 6.25, "electron_affinity": 1.16}, "bottom": {"ionisation_energy": 6.25, "electron_affinity": 1.16}, "gap": 5.09}}, "about_the_sites": "Coordinations are Hoppe's effective ones, with their weighted bond lengths, and charges are Bader's.", "with_the_dopants": {"in the top layer": {"search": "PET-MAD relaxed 178 starts, of which 0 left the phase, and r²SCAN+rVV10 relaxed 1. Of PET-MAD's starts, 4 came from the forms that like dopants or hosts take.", "r²SCAN+rVV10_change_in_the_bonds_far_from_them_A": 0.0, "that_change_in_each_layer_from_the_top_A": [0.2, 0.05, 0.01, 0.0, 0.0, 0.0, 0.0], "solution_energy_eV_per_Ba": {"r²SCAN+rVV10": -0.06, "r²SCAN": -0.046, "PBEsol": -0.051, "LDA": -0.232, "one-shot HSE06": -0.034, "methods_agree_on_the_sign": "yes"}, "change_from_the_undoped_film_in_the_top's_vacuum_over_the_bottom's_eV": {"r²SCAN+rVV10": -1.38, "r²SCAN": -1.39, "PBEsol": -1.3, "LDA": -1.31}, "the_film's_own_edges_eV": {"r²SCAN+rVV10": {"top": {"ionisation_energy": 4.1, "electron_affinity": 0.69}, "bottom": {"ionisation_energy": 5.48, "electron_affinity": 2.07}, "gap": 3.4}, "one-shot HSE06": {"top": {"ionisation_energy": 4.88, "electron_affinity": 0.72}, "bottom": {"ionisation_energy": 6.26, "electron_affinity": 2.1}, "gap": 4.16}}, "r²SCAN+rVV10_sites": [{"what": "Ba", "depth_under_the_top_layer_A": -1.19, "coordination": 4.0, "bond_A": 2.505, "bader_charge_e": 1.49}]}, "in the second layer": {"search": "PET-MAD relaxed 178 starts, of which 0 left the phase, and r²SCAN+rVV10 relaxed 1. Of PET-MAD's starts, 4 came from the forms that like dopants or hosts take.", "r²SCAN+rVV10_change_in_the_bonds_far_from_them_A": 0.01, "that_change_in_each_layer_from_the_top_A": [0.17, 0.14, 0.04, 0.01, 0.0, 0.0, 0.0], "solution_energy_eV_per_Ba": {"r²SCAN+rVV10": 5.152, "r²SCAN": 5.235, "PBEsol": 4.596, "LDA": 4.465, "one-shot HSE06": 5.077, "methods_agree_on_the_sign": "yes"}, "change_from_the_undoped_film_in_the_top's_vacuum_over_the_bottom's_eV": {"r²SCAN+rVV10": -0.18, "r²SCAN": -0.18, "PBEsol": -0.16, "LDA": -0.16}, "the_film's_own_edges_eV": {"r²SCAN+rVV10": {"top": {"ionisation_energy": 5.02, "electron_affinity": 1.37}, "bottom": {"ionisation_energy": 5.19, "electron_affinity": 1.54}, "gap": 3.65}, "one-shot HSE06": {"top": {"ionisation_energy": 5.84, "electron_affinity": 1.3}, "bottom": {"ionisation_energy": 6.01, "electron_affinity": 1.48}, "gap": 4.53}}, "r²SCAN+rVV10_sites": [{"what": "Ba", "depth_under_the_top_layer_A": 1.81, "coordination": 5.7, "bond_A": 2.398, "bader_charge_e": 1.31}]}, "in the middle": {"search": "PET-MAD relaxed 178 starts, of which 0 left the phase, and r²SCAN+rVV10 relaxed 1. Of PET-MAD's starts, 4 came from the forms that like dopants or hosts take.", "r²SCAN+rVV10_change_in_the_bonds_far_from_them_A": 0.02, "that_change_in_each_layer_from_the_top_A": [0.01, 0.03, 0.07, 0.13, 0.07, 0.03, 0.01], "solution_energy_eV_per_Ba": {"r²SCAN+rVV10": 5.637, "r²SCAN": 5.718, "PBEsol": 4.971, "LDA": 4.855, "one-shot HSE06": 5.483, "methods_agree_on_the_sign": "yes"}, "change_from_the_undoped_film_in_the_top's_vacuum_over_the_bottom's_eV": {"r²SCAN+rVV10": 0.0, "r²SCAN": 0.0, "PBEsol": 0.0, "LDA": 0.0}, "the_film's_own_edges_eV": {"r²SCAN+rVV10": {"top": {"ionisation_energy": 4.88, "electron_affinity": 1.22}, "bottom": {"ionisation_energy": 4.88, "electron_affinity": 1.21}, "gap": 3.66}, "one-shot HSE06": {"top": {"ionisation_energy": 5.71, "electron_affinity": 1.17}, "bottom": {"ionisation_energy": 5.71, "electron_affinity": 1.16}, "gap": 4.55}}, "r²SCAN+rVV10_sites": [{"what": "Ba", "depth_under_the_top_layer_A": 6.35, "coordination": 6.0, "bond_A": 2.369, "bader_charge_e": 1.33}]}}, "r²SCAN+rVV10_structure_with_the_dopants_in_the_top_layer": {"cell_A": [[8.882, 0.0, 0.0], [0.0, 8.882, 0.0], [0.0, 0.0, 27.9]], "fractional_positions": {"Ba": "0.1671 0.4997 0.7487", "O": "0.3427 0.6753 0.7063; 0.9915 0.6753 0.7063; 0.9915 0.3241 0.7063; 0.3427 0.3241 0.7063; 0.6671 0.9997 0.7035; 0.6671 0.3331 0.7029; 0.3337 0.9997 0.7029; 0.6671 0.6663 0.7029; 0.0005 0.9997 0.7029; 0.1670 0.8325 0.6276; 0.8342 0.4998 0.6276; 0.4998 0.4998 0.6276; 0.1670 0.1669 0.6276; 0.5004 0.8331 0.6271; 0.5004 0.1664 0.6271; 0.8336 0.8331 0.6271; 0.8336 0.1664 0.6271; 0.1670 0.4997 0.6254; 0.6669 0.6660 0.5524; 0.6669 0.3336 0.5524; 0.0007 0.9998 0.5524; 0.3332 0.9998 0.5524; 0.3341 0.6669 0.5523; 0.9998 0.3327 0.5523; 0.9998 0.6669 0.5523; 0.3341 0.3327 0.5523; 0.6669 0.9998 0.5522; 0.5002 0.8332 0.4773; 0.8335 0.8332 0.4773; 0.8335 0.1665 0.4773; 0.5002 0.1665 0.4773; 0.8335 0.4998 0.4773; 0.5002 0.4998 0.4773; 0.1669 0.8332 0.4773; 0.1669 0.1665 0.4773; 0.1669 0.4998 0.4772; 0.3335 0.9999 0.4022; 0.6668 0.3332 0.4022; 0.6668 0.6665 0.4022; 0.0001 0.9999 0.4022; 0.6668 0.9999 0.4022; 0.3335 0.3332 0.4022; 0.3335 0.6665 0.4022; 0.0001 0.3332 0.4022; 0.0001 0.6665 0.4022; 0.8334 0.8332 0.3273; 0.5001 0.8332 0.3273; 0.5001 0.1666 0.3273; 0.8334 0.4999 0.3273; 0.8334 0.1666 0.3273; 0.1667 0.8333 0.3273; 0.5001 0.4999 0.3273; 0.1667 0.4999 0.3273; 0.1667 0.1666 0.3273; 0.6667 0.3333 0.2513; 0.6667 0.6666 0.2513; 0.6667 0.9999 0.2513; 0.0001 0.6666 0.2513; 0.3334 0.9999 0.2513; 0.0001 0.3333 0.2513; 0.0001 0.9999 0.2513; 0.3334 0.3333 0.2513; 0.3334 0.6666 0.2513", "Mg": "0.5024 0.8351 0.7012; 0.5024 0.1644 0.7012; 0.8317 0.8350 0.7012; 0.8317 0.1644 0.7012; 0.1671 0.8370 0.7002; 0.5044 0.4997 0.7002; 0.8298 0.4997 0.7002; 0.1671 0.1624 0.7002; 0.3299 0.3368 0.6287; 0.3299 0.6627 0.6287; 0.0041 0.6627 0.6287; 0.0041 0.3368 0.6287; 0.6670 0.3320 0.6269; 0.3348 0.9997 0.6269; 0.6670 0.6675 0.6269; 0.9992 0.9998 0.6268; 0.6670 0.9998 0.6266; 0.8346 0.4998 0.5523; 0.1669 0.8321 0.5523; 0.4992 0.4998 0.5523; 0.1669 0.1675 0.5523; 0.1669 0.4998 0.5522; 0.4996 0.8325 0.5522; 0.4996 0.1671 0.5522; 0.8342 0.1671 0.5522; 0.8342 0.8325 0.5522; 0.6668 0.9998 0.4773; 0.6668 0.3333 0.4773; 0.6668 0.6664 0.4773; 0.3334 0.9998 0.4773; 0.0003 0.9998 0.4773; 0.3335 0.6665 0.4773; 0.0002 0.3332 0.4773; 0.3335 0.3332 0.4773; 0.0002 0.6665 0.4773; 0.5001 0.1665 0.4022; 0.5001 0.8332 0.4022; 0.8334 0.1665 0.4022; 0.8334 0.8332 0.4022; 0.8335 0.4999 0.4022; 0.1668 0.1665 0.4022; 0.1668 0.4999 0.4022; 0.1668 0.8332 0.4022; 0.5001 0.4999 0.4022; 0.0001 0.9999 0.3270; 0.3334 0.9999 0.3270; 0.6667 0.9999 0.3270; 0.6667 0.3332 0.3270; 0.6667 0.6666 0.3270; 0.0001 0.3332 0.3270; 0.0001 0.6666 0.3270; 0.3334 0.3332 0.3270; 0.3334 0.6666 0.3270; 0.1667 0.4999 0.2528; 0.8334 0.8333 0.2528; 0.8334 0.1666 0.2528; 0.8334 0.4999 0.2528; 0.1667 0.8333 0.2528; 0.1667 0.1666 0.2528; 0.5001 0.8333 0.2528; 0.5001 0.1666 0.2528; 0.5001 0.4999 0.2528"}}, "run_times": ["a crystal's r²SCAN+rVV10 relaxation in VASP, with steps from PET-MAD, 2 runs (2 atoms): 89 to 163 s each on 8 vCPUs (AMD EPYC).", "a search of the faces with the learned potential PET-MAD, 4 runs (14 to 126 atoms): 60 to 1,015 s each on 16 vCPUs (AMD EPYC, Intel Xeon).", "a film's r²SCAN+rVV10 relaxation in VASP, with steps from PET-MAD (14 atoms): 267 s on 8 vCPUs (AMD EPYC).", "a film's r²SCAN+rVV10 relaxation in VASP, with steps from PET-MAD, 4 runs (126 atoms): 975 to 1,777 s each on 32 vCPUs (AMD EPYC, Intel Xeon).", "a search of the dopants' sites with the learned potential PET-MAD, 6 runs (126 atoms): 127 to 419 s each on 32 vCPUs (AMD EPYC, Intel Xeon).", "a search of the dopants' sites with the learned potential PET-MAD, 3 runs (126 atoms): 65 to 91 s each on 8 vCPUs (AMD EPYC).", "a film's single points in VASP, in r²SCAN+rVV10, r²SCAN, PBEsol and the LDA, with Bader's charges by critic2, 4 runs (126 atoms): 1,441 to 1,698 s each on 32 vCPUs (AMD EPYC).", "a film's one-shot HSE06 single point in VASP, after one in r²SCAN+rVV10, 4 runs (126 atoms): 1,161 to 2,024 s each on 32 vCPUs (AMD EPYC, Intel Xeon).", "a crystal's single points in VASP, in r²SCAN+rVV10, r²SCAN, PBEsol and the LDA, with Bader's charges by critic2 (18 atoms): 185 s on 16 vCPUs (AMD EPYC).", "a crystal's one-shot HSE06 single point in VASP, after one in r²SCAN+rVV10 (18 atoms): 142 s on 16 vCPUs (AMD EPYC).", "a crystal's single points in VASP, in r²SCAN+rVV10, r²SCAN, PBEsol and the LDA, with Bader's charges by critic2, 2 runs (2 atoms): 148 to 153 s each on 8 vCPUs (AMD EPYC).", "a crystal's one-shot HSE06 single point in VASP, after one in r²SCAN+rVV10, 2 runs (2 atoms): 69 to 71 s each on 8 vCPUs (AMD EPYC)."]}